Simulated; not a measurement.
{"formula": "Rh2P", "space_group": "Fm-3m", "property": "core-level shift in X-ray photoemission", "of": {"line": "P 2p", "reference": "CoP, in space group 62"}, "method": {"name": "r²SCAN without spin–orbit coupling, with a core electron lifted to the Fermi level on one atom in a supercell of 24 atoms, and the valence electrons relaxed (ΔSCF). Our own script subtracts the reference crystal's result", "program": "VASP 6.6.1", "known_error": "In our tests on 43 lines of metals it missed the measured shifts by 0.3 eV on average, and Pd's and Pt's in intermetallics were about 0.6 too high."}, "notes": ["A positive shift is a higher binding energy than the reference's. The initial-state part is from the level's depth in the ground state, and the screening part is positive where the hole is screened less well than in the reference. Satellites, vibrations and surfaces are left out.", "The level's depth is from the crystal's own cell, and the screening part from two runs of the supercell with the same settings, with the hole and without. There the hole's atom is a species of its own, and the others may have softer PAW files.", "The reference was calculated at its measured structure."], "structure": {"cell": {"a": 5.507}, "sites": [["Rh", "8c", 0.25, 0.25, 0.25], ["P", "4a", 0, 0, 0]], "relaxed_in": "r²SCAN", "starting_structure": "a measured one from the Crystallography Open Database"}, "values": {"binding_energy_from_the_fermi_level_eV": 129.8, "binding_energy_shift_eV": 0.3, "initial_state_part_eV": 0.0, "screening_part_eV": 0.3, "counted_from": "the Fermi level", "reference_counted_from": "the Fermi level"}, "ground_state": {"method": "r²SCAN", "program": "our DFT code", "energy_above_hull_meV_per_atom": 0, "magnetic_order": "none"}, "run_times": {"this_property": ["VASP, r²SCAN ground state with its core levels, 2 runs: 46 s (3 atoms, 17×17×17 k-mesh) and 2.0 min (8 atoms, 924 k-points) on 16 vCPUs.", "VASP, r²SCAN ΔSCF core-level binding energy from a ground state and a core-hole run, 2 runs: 1.8 min (24 atoms, 4×4×4 k-mesh) and 20 min (64 atoms, 3×3×3 k-mesh) on 16 vCPUs.", "Together these used 6.6 vCPU-hours.", "Its runs, timed or not, include those on its reference."]}}